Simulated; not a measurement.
{"formula": "Sr5Ge2Sb2", "space_group": "Cmce", "property": "Mössbauer parameters", "of": {"nucleus": "121Sb"}, "method": {"name": "r²SCAN+rVV10", "program": "dft", "known_error": "In our tests its isomer shifts missed 16 measured ones by 0.5 mm/s on average, and its quadrupole couplings missed 83 measured ones of various elements, three of them Sb's, by 10% in the median."}, "notes": ["The parameters are for atoms at rest. Velocities are for the γ ray of 37.13 keV. The coupling is eQVzz, for the ground level's tabulated quadrupole moment Q of −543 mb (Stone, IAEA, INDC(NDS)-0833, 2021).", "The hyperfine field rests on the calculated magnetic order, leaves out its orbital and dipolar parts, and isn't given as a value. At Sb in Pd₂MnSb it was 15% too large (Phys. Rev. C 13, OSTI 7362589).", "The isomer shift is against InSb, from the density at the nucleus by a straight line that is fitted to the measured shifts of 16 sites. In our tests that line put InSb itself at +0.47 mm/s, and not at zero. How well it ranks similar crystals hasn't been tested.", "Spin–orbit coupling is left out, which can move the gradients at and beside Sb. In our tests it moved some heavy elements' by next to nothing, and Bi's in Bi₂Se₃ by over half.", "The gradients are those of the magnetic state, whose order, uneven filling of the orbitals or slight distortion can give a site a gradient or an asymmetry that the structure's symmetry forbids.", "Where the asymmetry is near 1, the signs and Vzz's axis say little.", "The remaining notes are on the crystal's structure and ground state.", "r²SCAN+rVV10 can choose the wrong magnetic order, or give one to a crystal that really has none."], "caution": "The crystal's structure or ground state is in some doubt; see the notes after the results.", "structure": {"cell": {"a": 16.777, "b": 8.518, "c": 8.523}, "sites": [["Sr", "4a", 0, 0, 0], ["Sr", "16g", 0.142, 0.1713, 0.331], ["Ge", "8f", 0, 0.1018, 0.6019], ["Sb", "8d", 0.1981, 0, 0]], "relaxed_in": "r²SCAN+rVV10", "starting_structure": "a calculated one from the Alexandria database"}, "values": {"sites": {"Sb": {"isomer_shift_mm_per_s": 1.33, "quadrupole_coupling_mm_per_s": 1.0, "Vzz_1e21_V_per_m2": 2.29, "asymmetry": 0.98, "contact_hyperfine_field_T": null}}}, "ground_state": {"method": "r²SCAN+rVV10", "program": "dft", "energy_above_hull_meV_per_atom": 66, "magnetic_order": "antiferromagnetic"}, "notes_on_the_results": {"notes": ["At Sb the asymmetry is so near 1 that the quadrupole coupling and Vzz have no sign.", "At Sb the calculation gives a contact hyperfine field of size 1.1 T.", "By Löwdin's projections, Sb's valence shell holds 1.45 s and 4.01 p electrons, of which the p orbital along the axis of Vzz holds 1.33 electrons, and the two across it 1.34 each on average. These counts move charge from anions to cations, so they compare only between sites with like neighbours, and to about 0.03 electron. In our tests an imbalance of under 0.2 electron followed the gradient poorly. In a few test crystals an s electron was worth about −19 mm/s of shift, and a p electron +1.", "The remaining notes are on the crystal's structure and ground state.", "The ground state's band edges weren't searched for again with spin–orbit coupling, so its gap with that may be too wide.", "In r²SCAN+rVV10, a gap as narrow as this crystal's is often half the real one, or less."]}, "run_times": {"this_property": ["r²SCAN+rVV10 single point with electric field gradients (36 atoms, 72 k-points, spin-polarised): 2.5 min on 16 vCPUs (Intel Xeon).", "r²SCAN+rVV10 single point (36 atoms, 72 k-points, spin-polarised): 8.4 min on 16 vCPUs (Intel Xeon).", "Together these used 2.9 vCPU-hours."]}}